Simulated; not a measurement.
{"formula": "Ag2SnSbS4", "space_group": "Pmn2_1", "property": "Mössbauer parameters", "of": {"nucleus": "119Sn"}, "method": {"name": "r²SCAN+rVV10", "program": "dft", "known_error": "In our tests its isomer shifts missed 27 measured ones by 0.12 mm/s on average, and its splittings were typically a quarter off, and too large for tin(II)."}, "notes": ["The parameters are for atoms at rest. Velocities are for the γ ray of 23.87 keV. The splitting has the sign of eQVzz, for the excited level's tabulated quadrupole moment Q of −132 mb (Stone, IAEA, INDC(NDS)-0833, 2021).", "The isomer shift is against CaSnO₃ or SnO₂, from the density at the nucleus by a straight line that is fitted to the measured shifts of 27 sites. How well it ranks similar crystals hasn't been tested.", "Spin–orbit coupling is left out, which can move the gradients at and beside Sn and Sb. In our tests it moved some heavy elements' by next to nothing, and Bi's in Bi₂Se₃ by over half."], "caution": "The crystal's structure or ground state is in some doubt; see the notes after the results.", "structure": {"cell": {"a": 10.796, "b": 5.54, "c": 5.574}, "sites": [["Ag", "4b", 0.2503, 0.2387, 0], ["Sn", "2a", 0, 0.259, 0.5183], ["Sb", "2a", 0, 0.742, 0.0093], ["S", "2a", 0, 0.2881, 0.0314], ["S", "2a", 0, 0.7591, 0.5586], ["S", "4b", 0.2507, 0.2517, 0.5168]], "relaxed_in": "r²SCAN+rVV10", "starting_structure": "a calculated one from the Alexandria database"}, "values": {"sites": {"Sn": {"isomer_shift_mm_per_s": 3.19, "quadrupole_splitting_mm_per_s": 0.6, "Vzz_1e21_V_per_m2": -7.24, "asymmetry": 0.21, "Vzz_axis": "along a (towards a neighbouring S)"}}}, "ground_state": {"method": "r²SCAN+rVV10", "program": "dft", "energy_above_hull_meV_per_atom": 93, "magnetic_order": "none"}, "notes_on_the_results": {"notes": ["By Löwdin's projections, Sn's valence shell holds 1.70 s and 1.77 p electrons, of which the p orbital along the axis of Vzz holds 0.63 electrons, and the two across it 0.57 each on average. These counts move charge from anions to cations, so they compare only between sites with like neighbours, and to about 0.03 electron. In our tests an imbalance of under 0.2 electron followed the gradient poorly. In a few test crystals an s electron was worth about +3.6 mm/s of shift, and a p electron −0.4.", "The remaining notes are on the crystal's structure and ground state.", "The crystal's relaxation moved far from the starting structure.", "Started from a learned potential's guess instead, DFT relaxes the crystal into another form, with space group Pmn2_1 and 22.80 Å³ per atom, which is 4 meV per atom lower."]}, "run_times": {"this_property": ["r²SCAN+rVV10 single point with electric field gradients, 2 runs (16 atoms): 20 s (294 k-points) and 30 s (576 k-points) on 16 vCPUs.", "r²SCAN+rVV10 single point (16 atoms, 294 k-points): 33 s on 16 vCPUs (AMD EPYC).", "Together these used 22 vCPU-minutes."]}}